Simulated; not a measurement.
{"step": "Zn(C2H5)* + CoCl2* → Zn(C2H5)Cl* + CoCl*", "face": "Co(0001)", "about": "Part of a network of reactions for the thermal atomic layer deposition of Co on itself. The slab was cut from the crystal at rev-vdW-DF2's lattice (a = 2.478, c = 4.003 Å), and is 6.0 Å thick, with its lowest 50% of atoms held. It's a magnet in rev-vdW-DF2, with up to 1.7 μB on an atom, and the learned potentials that proposed its structures take no spin. In rev-vdW-DF2's tests of this slab with Cl, CO and an adatom, a finer k-mesh than the energies' moved an energy of adsorption by up to 0.02 eV (1.2%), a wider cell (where the site was the same) by 0.01 eV (0.7%), and more held layers by 0.02 eV (0.9%), where the percentages are of those energies' mean size. r²SCAN+rVV10 makes the clean slab a stronger magnet than rev-vdW-DF2 does (1.80 μB an atom against 1.67), and can stand apart on it: counted from CH₄ and H₂, it puts a C atom 0.67 eV higher, against at most 0.13 on the pure metals without spin.", "method": "Plane-wave PAW DFT in our DFT code. rev-vdW-DF2 made the structures and vibrations, from starts that learned potentials proposed, and r²SCAN+rVV10, optB88-vdW and RPBE are single points on those structures. optB88-vdW is close kin to rev-vdW-DF2, so their agreement shows little, and RPBE has no dispersion, so it binds large fragments too weakly. A star marks what is adsorbed. Each fragment is alone in its cell on a clean face, where a film that grows is crowded and rough. Energies are electronic, with no zero-point energy unless they say so. The slab is Co64, with its lowest 32 atoms held, in a cell of 0.85 nm² by 25 Å, with a dipole correction. Its k-mesh is 2×2 shifted for structures and 3×3 shifted for energies, which are extrapolated from a Gaussian smearing of 0.2 eV. Each energy had a search for lower electronic states. rev-vdW-DF2's also tested for a magnet, and the other methods have spin only where it found one. Reactants and products are each at their lowest found, and apart, from runs that aren't among those timed here. For a metal complex that any cycle doses, a whole silane, H2, O2, O3 and N2O, that is only among the forms in which it lands from the gas.", "search": "The learned potential PET-MAD began 36 scans and 80 guesses with the bonds half made, and refined the lowest.", "known_errors": ["Against 9 binding energies of H, O and small molecules on Ru, Rh and Ir, derived from measurements, the mean absolute error was 0.33 eV (29% of the mean size) in rev-vdW-DF2, 0.49 (43%) in r²SCAN+rVV10, 0.33 (29%) in optB88-vdW and 0.29 (25%) in RPBE. In rev-vdW-DF2, all of them were too strong. RPBE's error is mostly that of NH₃ and two alkanes, which it binds too weakly or not at all. In rev-vdW-DF2, 7 differences between them of over 0.2 eV (0.61 on average) were 25% off, and 100% had the right sign. So rev-vdW-DF2 missed our pass mark (0.2 eV and 25%, with differences under 50% off and 85% right in sign). Trends between faces are barely tested. No measured case had a halogen, a precursor or a large ligand, or was on Mo or a compound.", "In all 26 whole reactions that were checked against tabulated enthalpies (of metal halides, carbonyls and RuO₄), all four methods put the way from the gaseous precursor to the film too far uphill, by a mean 1.6 to 1.9 eV a molecule (47% to 57% of the mean size). Their spread doesn't show this error, and how it's shared among the steps is unknown.", "A random 162 steps were searched again on PET-MAD alone, about three times as hard and from another seed. In rev-vdW-DF2 its top was over 0.1 eV lower (about 14% of a typical barrier) in 24, and that much higher in 11. Only 10 of the lower ones were converged saddles that lead to the products, and those were at most 0.5 eV lower.", "As a test of the program alone, VASP made r²SCAN+rVV10 single points on the same structures for 1099 steps of smaller fragments without spin. Its barriers differed from our DFT code's by a mean 0.004 eV (0.6% of their mean size), and by at most 0.03."], "outcome": "Its barrier is unknown, which doesn't show that the step is slow. The search with the potential found no path from these reactants to these products.", "notes": ["Zn(C2H5)Cl* has no energy, as it relaxed to Zn(C2H5)* + Cl*."], "run_times": ["a search for a fragment's poses with the learned potential PET-MAD (72 atoms): 305 s on 16 vCPUs (AMD EPYC).", "a search for a step's saddles with the learned potential PET-MAD (75 atoms): 1,521 s on 16 vCPUs (AMD EPYC)."]}